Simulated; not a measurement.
{"formula": "BaSr2GaO4F", "space_group": "I4/mcm", "property": "point defect", "of": {"defect": "Yb on Sr's site"}, "method": {"name": "r²SCAN supercell at one k-point, searched from several starting structures in PBEsol, corrected for its size, and set against HSE06's band edges", "program": "VASP 6.6.1, with our DFT code for the band edges and the permittivity, and pydefect 0.10.1 for the correction", "known_error": "Levels of a 4f shell weren't checked against measurement, but in r²SCAN Eu's lay 1.1 and 2.9 eV nearer the valence band, in two crystals, than an empirical model of spectra puts them; formation energies were 0.5 eV off for Schottky and Frenkel pairs, nearly all in halides, and a like calculation of neutral oxygen vacancies was 0.8 eV off."}, "notes": ["Charges from +2 to −2 were calculated, in a supercell of 72 atoms whose images lie 9.8 Å apart. There, at one mean-value k-point, away from Γ, VASP relaxed 15 defect structures with PBEsol, and then, with r²SCAN, the best at each charge that the defect held. A relaxation stops, often at its first step in the second functional, once it is predicted to gain under 4 meV more in the first or 8 meV in the second, and that gain is counted. One that runs out of steps may have up to 50 meV left. The size correction (after Kumagai and Oba) uses a static permittivity of 13.5 to 14.7 by axis.", "An electron that might trap itself beside it wasn't sought. Only the nearest neighbours are listed, so longer bonds may be left out.", "The remaining notes are on the crystal's structure and ground state.", "The gap in r²SCAN is typically 20 to 30% too narrow, by our tests."], "caution": "Some of these results are doubtful; see the notes after them.", "structure": {"cell": {"a": 6.904, "c": 11.427}, "sites": [["Ba", "4a", 0, 0, 0.25], ["Sr", "8h", 0.1676, 0.6676, 0], ["Ga", "4b", 0, 0.5, 0.25], ["O", "16l", 0.1432, 0.6432, 0.3577], ["F", "4c", 0, 0, 0]], "relaxed_in": "r²SCAN", "starting_structure": "a calculated one from the Materials Cloud three-dimensional crystals database, as copied in the data set Massive Atomic Diversity"}, "values": {"stable_charges": null, "transition_levels": null, "formation_energy_with_fermi_level_at_valence_band_top_eV": null, "formation_energy_with_fermi_level_in_mid_gap_eV": null}, "ground_state": {"method": "r²SCAN", "program": "our DFT code", "energy_above_hull_meV_per_atom": 0, "magnetic_order": "none"}, "notes_on_the_results": {"notes": ["The band edges are HSE06's, by our DFT code, 5.7 eV apart. Aligned by the mean electrostatic potential, HSE06's valence-band top lies 0.79 eV below r²SCAN's, and its conduction-band bottom 0.20 eV above r²SCAN's, whose gap is 4.75 eV with the supercell's settings. Unless it is said below, a deep level stays put while those edges move, so its depth changes by that edge's shift.", "The defect's levels aren't settled, since at a charge of +2, +1 and −1 a run didn't finish or didn't settle.", "The study goes on without counting those runs of the defect, so none of the numbers below is settled. That leaves no calculated state at a charge of +2 and −1, though one there may be stable. It may lie far lower, so any formation energy below may be far too high, and any charge beyond those that were calculated is a guess. As the Fermi level rises through the gap, the defect's charge goes from +1 to 0. (+1/0) lies 3.23 eV above the valence-band top and 2.50 eV below the conduction-band bottom.", "At a charge of 0, it has 6 O at 2.38 to 2.64 Å and 2 F at 2.53 Å, where Sr had 6 O at 2.46 to 2.70 Å and 2 F at 2.57 Å. At a charge of +1, with one unpaired electron and 80% of the atoms' spin on one Yb, it has 6 O at 2.33 to 2.46 Å and 2 F at 2.48 Å, where Sr had 6 O at 2.46 to 2.70 Å and 2 F at 2.57 Å.", "Formation energy, not settled: 0.49 eV with the Fermi level in mid-gap (−2.37 eV at the valence-band top and 0.86 eV at the conduction-band bottom), under the conditions of growth that favour the defect most, with chemical potentials, counted from the elements at 0 K, of −3.11 eV for Yb and −2.57 eV for Sr, in equilibrium with solid BaF₂ from the Materials Project, solid BaGa₄ from the Materials Project, solid Yb₃O₄ from the Materials Project, solid Yb₂O₃ from the Materials Project and solid Ba₃Ga₄O₉ from the Materials Project. Where the energy is below zero, the defect would form until it had moved the Fermi level.", "At a charge of 0 the defect can capture a hole from the valence-band top, which frees 3.23 eV. Its luminescence isn't settled, since its levels aren't, so these numbers are only for information. The atoms then move, by 2.1 amu^½ Å in mass-weighted distance, and give 0.87 eV to phonons, so the emission peaks at 2.36 eV. Of that relaxation, 0.37 eV is the correction for the cell's size, mostly for the ions' polarisation beyond it. The motion and its forces are only those within the cell. By the forces that set off that motion, the phonons' mean energy is 45 meV, and so the Huang–Rhys factor is 19. That makes the band 0.47 eV wide at half its height in the cold, and 0.56 eV at 300 K. The two states' parabolas cross 1.6 eV up, which is the classical barrier to capture without light. Any error in HSE06's gap passes into these energies.", "At a charge of +2, +1, 0 and −1 at least one starting structure didn't settle, or rearranged the whole cell, and is left out. Where Yb has a partly filled d or f shell, its levels are less sure, since r²SCAN misplaces such a shell. Spin–orbit coupling is left out, though it is strong in the f shell of Yb."]}, "run_times": {"this_property": ["Our DFT code, r²SCAN single point (18 atoms, 32 k-points): 5 s on 4 vCPUs (Intel Xeon 6975P-C).", "Our DFT code, HSE06 single point with band energies (18 atoms, 3×3×3 k-mesh, bands at 1 k-point): 40 s on 16 vCPUs (AMD EPYC).", "Our DFT code, r²SCAN single point with band energies (18 atoms, 75 k-points, bands at 4 k-points): 12 s on 4 vCPUs (AMD EPYC).", "Our DFT code, r²SCAN DFPT Γ-point phonons, permittivity and Born charges with their ground state (18 atoms, 32 k-points, further k-points of its own for the field's response): 28 s on 16 vCPUs (AMD EPYC).", "pydefect, finite-size charge corrections, 10 runs: 2 s each on 4 vCPUs, summing to 20 s.", "Its runs, timed or not, include those on the perfect crystal, and any on an element, but not those behind its hull of competing phases."]}}